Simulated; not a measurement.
{"formula": "KAu2", "space_group": "P6_3/mmc", "property": "shifts of the vibrations at Γ with pressure", "method": {"name": "harmonic modes at Γ, from force constants by perturbation theory in r²SCAN, in cells with 2% less and more volume, with the shape and atoms relaxed", "program": "The DFT code, with our own scripts for the modes and their slopes", "known_error": "In our only test on a metal, Sb, the slope was nearly twice the measured one, while in 14 insulators without moments, half of 62 measured slopes, all under 10 cm⁻¹ per GPa, were met within 0.4."}, "notes": ["A Grüneisen parameter is −d ln ν/d ln V, and a slope is that times the frequency over the bulk modulus, both at zero pressure and 0 K.", "Under 50 cm⁻¹ neither a Grüneisen parameter nor a slope counts as a value, since a small error in the forces can change them much.", "In our tests, two codes' Grüneisen parameters differed by up to 0.15 for lines above 170 cm⁻¹, and mostly by up to 0.4 for those from 90 to 150, and none under 90 was compared. For a line near 90 cm⁻¹ that pressure softens fast, they were −5.9 and −4.4.", "In our tests on 20 non-magnetic metals in r²SCAN, 1.5 times the k-points along each axis changed the highest line's Grüneisen parameter by 3% or less in 18, and by 10 and 14% in the other two.", "The k-points can move a metal's low modes far: in our tests a denser mesh raised one by half in one metal, and made a large imaginary one real in another.", "The values leave out spin–orbit coupling."], "caution": "Some of these results are doubtful; see the notes after them.", "values": {"highest_mode_slope_cm-1_per_GPa": 3.9, "highest_mode_gruneisen_parameter": 1.5, "least_gruneisen_parameter_of_modes_from_50_cm-1": 0.4, "modes": [{"frequency_cm-1": 33, "symmetry": "E2g", "allowed_in": "Raman", "gruneisen_parameter": null, "slope_cm-1_per_GPa": null, "kinetic_energy_and_motion": "Au 99%"}, {"frequency_cm-1": 52, "symmetry": "E2u", "allowed_in": "neither Raman nor infrared", "gruneisen_parameter": 2.7, "slope_cm-1_per_GPa": 2.2, "kinetic_energy_and_motion": "Au 88%"}, {"frequency_cm-1": 56, "symmetry": "E1u", "allowed_in": "infrared", "gruneisen_parameter": 3.1, "slope_cm-1_per_GPa": 2.8, "kinetic_energy_and_motion": "Au 97%"}, {"frequency_cm-1": 58, "symmetry": "E1g", "allowed_in": "Raman", "gruneisen_parameter": 3.0, "slope_cm-1_per_GPa": 2.9, "kinetic_energy_and_motion": "Au 100%"}, {"frequency_cm-1": 60, "symmetry": "B1g", "allowed_in": "neither Raman nor infrared", "gruneisen_parameter": 3.7, "slope_cm-1_per_GPa": 3.6, "kinetic_energy_and_motion": "Au 100%"}, {"frequency_cm-1": 69, "symmetry": "E2u", "allowed_in": "neither Raman nor infrared", "gruneisen_parameter": 1.8, "slope_cm-1_per_GPa": 2.1, "kinetic_energy_and_motion": "Au 100%"}, {"frequency_cm-1": 75, "symmetry": "A2g", "allowed_in": "neither Raman nor infrared", "gruneisen_parameter": 0.4, "slope_cm-1_per_GPa": 0.5, "kinetic_energy_and_motion": "Au 100%"}, {"frequency_cm-1": 76, "symmetry": "B1u", "allowed_in": "neither Raman nor infrared", "gruneisen_parameter": 0.4, "slope_cm-1_per_GPa": 0.5, "kinetic_energy_and_motion": "Au 100%"}, {"frequency_cm-1": 77, "symmetry": "B2u", "allowed_in": "neither Raman nor infrared", "gruneisen_parameter": 3.9, "slope_cm-1_per_GPa": 4.9, "kinetic_energy_and_motion": "Au 99%"}, {"frequency_cm-1": 91, "symmetry": "A2u", "allowed_in": "infrared", "gruneisen_parameter": 4.0, "slope_cm-1_per_GPa": 5.9, "kinetic_energy_and_motion": "Au 90%"}, {"frequency_cm-1": 94, "symmetry": "E2g", "allowed_in": "Raman", "gruneisen_parameter": 2.6, "slope_cm-1_per_GPa": 4.0, "kinetic_energy_and_motion": "Au 94%"}, {"frequency_cm-1": 95, "symmetry": "E1u", "allowed_in": "infrared", "gruneisen_parameter": 2.5, "slope_cm-1_per_GPa": 3.9, "kinetic_energy_and_motion": "Au 92%"}, {"frequency_cm-1": 123, "symmetry": "B1g", "allowed_in": "neither Raman nor infrared", "gruneisen_parameter": 2.2, "slope_cm-1_per_GPa": 4.4, "kinetic_energy_and_motion": "K 100%"}, {"frequency_cm-1": 130, "symmetry": "E2u", "allowed_in": "neither Raman nor infrared", "gruneisen_parameter": 1.8, "slope_cm-1_per_GPa": 3.8, "kinetic_energy_and_motion": "K 88%"}, {"frequency_cm-1": 131, "symmetry": "A2u", "allowed_in": "infrared", "gruneisen_parameter": 2.5, "slope_cm-1_per_GPa": 5.2, "kinetic_energy_and_motion": "K 81%, Au 19%"}, {"frequency_cm-1": 138, "symmetry": "E1u", "allowed_in": "infrared", "gruneisen_parameter": 1.9, "slope_cm-1_per_GPa": 4.2, "kinetic_energy_and_motion": "K 80%, Au 20%"}, {"frequency_cm-1": 139, "symmetry": "A1g", "allowed_in": "Raman", "gruneisen_parameter": 2.0, "slope_cm-1_per_GPa": 4.5, "kinetic_energy_and_motion": "K 78%, Au 22%"}, {"frequency_cm-1": 145, "symmetry": "B2u", "allowed_in": "neither Raman nor infrared", "gruneisen_parameter": 2.1, "slope_cm-1_per_GPa": 5.0, "kinetic_energy_and_motion": "K 74%, Au 26%"}, {"frequency_cm-1": 153, "symmetry": "E1g", "allowed_in": "Raman", "gruneisen_parameter": 1.3, "slope_cm-1_per_GPa": 3.3, "kinetic_energy_and_motion": "K 100%"}, {"frequency_cm-1": 153, "symmetry": "A1g", "allowed_in": "Raman", "gruneisen_parameter": 2.3, "slope_cm-1_per_GPa": 5.8, "kinetic_energy_and_motion": "Au 78%, K 22%"}, {"frequency_cm-1": 156, "symmetry": "B2u", "allowed_in": "neither Raman nor infrared", "gruneisen_parameter": 2.3, "slope_cm-1_per_GPa": 5.9, "kinetic_energy_and_motion": "Au 75%, K 25%"}, {"frequency_cm-1": 158, "symmetry": "E2g", "allowed_in": "Raman", "gruneisen_parameter": 1.5, "slope_cm-1_per_GPa": 3.9, "kinetic_energy_and_motion": "K 93%"}], "bulk_modulus_GPa": 62, "percent_change_of_axes_for_1_percent_of_volume": {"a": 0.26, "c": 0.49}}, "structure": {"cell": {"a": 5.659, "c": 9.852}, "sites": [["K", "4f", "1/3", "2/3", 0.0605], ["Au", "2a", 0, 0, 0], ["Au", "6h", 0.833, 0.666, 0.25]], "relaxed_in": "r²SCAN", "starting_structure": "a measured one from the Crystallography Open Database"}, "ground_state": {"method": "r²SCAN", "program": "dft", "energy_above_hull_meV_per_atom": 0, "magnetic_order": "none"}, "notes_on_the_results": {"notes": ["If it's really a metal, free electrons largely hide the infrared lines.", "A separate calculation of its harmonic spectrum, by frozen waves, found no imaginary mode at its own wavevectors."]}, "run_times": {"this_property": ["r²SCAN relaxation in a fixed cell, 5 runs (12 atoms, 405 k-points): from 5 s (1 step) to 20 s (4 steps) on 16 vCPUs, summing to 52 s.", "r²SCAN DFPT Γ-point phonons with their ground state, 3 runs (12 atoms, 405 k-points): 7.5 to 31 min each on 16 vCPUs, summing to 64 min.", "Together these used 17 vCPU-hours."]}}